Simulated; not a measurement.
{"formula": "RuO2", "space_group": "P4_2/mnm", "property": "the optical frequencies, with the atoms that move in each", "method": {"name": "lattice dynamics at Γ, starting from the crystal as relaxed in HSE06+D3", "program": "our DFT code", "run_in": "HSE06+D3", "as_run": ["Our DFT code calculated the vibrations at Γ by perturbation theory in HSE06+D3, for the relaxed crystal, in its magnetic order. The force constants come from a coarser k-mesh than usual, on which soft polar vibrations come out too soft."], "in_general": "The harmonic frequencies at the zone centre of the primitive cell are calculated in the ground state's own method and magnetic order, for a metal or an insulator. They leave out the longitudinal shift, anharmonicity and the rest of the zone, so they can't show that a crystal is stable. Against 15 or more crystals' measurements, r²SCAN's and HSE06's highest frequency was typically 2 or 3% off, more if soft. Our DFT code gives the force constants, or VASP the forces on displaced atoms, from which our own scripts take them. The scripts impose the crystal's symmetry and the acoustic sum rule, and find the modes."}, "notes": ["Our DFT code calculated the vibrations at Γ by perturbation theory in HSE06+D3, for the relaxed crystal, in its magnetic order. The force constants come from a coarser k-mesh than usual, on which soft polar vibrations come out too soft."], "values": {"lowest_optical_vibration_at_Γ_in_cm⁻¹": 176, "highest_vibration_at_Γ_without_the_longitudinal_shift_in_cm⁻¹": 810}, "structure": {"cell": {"a": 4.473, "c": 3.087}, "sites": [["Ru", "2a", 0, 0, 0], ["O", "4f", 0.3043, 0.3043, 0]], "relaxed_in": "HSE06+D3", "starting_structure": "a measured one from the Crystallography Open Database"}, "notes_on_the_results": {"notes": ["Optical vibrations at Γ in cm⁻¹, each with the element that has the largest share of its kinetic energy: 176 (100% O), 182 (94% Ru), 318 (×2, 98% Ru), 384 (×2, 86% O), 409 (100% O), 511 (76% O), 574 (×2, 100% O), 601 (94% O), 660 (×2, 88% O), 731 (100% O), 810 (100% O).", "Each element's frequency in cm⁻¹, if one of its atoms moved in every primitive cell, all in step, with the other atoms held, as a root mean square over sites and directions: Ru 278 and O 548. That leaves out the forces between an atom and its own copies, the nearest 3.1 Å away, so an atom that moved alone could be far faster. The root mean square of all the frequencies at Γ, with the three acoustic ones as zero, is 476 cm⁻¹."]}, "run_times": {"this_calculation": ["Our DFT code, HSE06+D3 DFPT Γ-point phonons with their ground state (6 atoms, 175 k-points, spin-polarised): 9.1 min on 16 vCPUs (Intel Xeon)."]}}